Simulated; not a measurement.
{"formula": "Sc3Ru2RhAl3", "space_group": "P-62m", "property": "Bader charges", "method": {"name": "r²SCAN, with Bader's analysis of the density", "program": "our DFT code", "known_error": "In our tests on over 100 crystals, our DFT code's and VASP's mean charges of an element differed by 0.01 e in the median, and by about 0.3 e at most, in perchlorates, where our DFT code's match a calculation with all the electrons."}, "notes": ["A Bader charge is not an oxidation state: in a salt it's usually smaller, and in an alloy it also counts how the atoms share the space.", "Our own script averages the atoms' charges, and gives any maximum of the density on a bond between two like atoms of a non-metal or metalloid to those atoms.", "Electrons between the atoms, as in an electride, count as an atom's unless the density has a maximum there."], "values": {"mean_charges_e": {"Sc": 1.56, "Ru": -2.75, "Rh": -3.47, "Al": 1.43}, "mean_basin_volumes_Å3": {"Sc": 10.9, "Ru": 30.2, "Rh": 31.1, "Al": 9.1}}, "structure": {"cell": {"a": 6.677, "c": 3.93}, "sites": [["Sc", "3f", 0.4157, 0, 0], ["Ru", "2d", "1/3", "2/3", 0.5], ["Rh", "1a", 0, 0, 0], ["Al", "3g", 0.7558, 0, 0.5]], "relaxed_in": "r²SCAN", "starting_structure": "a calculated one from the Alexandria database"}, "ground_state": {"method": "r²SCAN", "program": "our DFT code", "energy_above_hull_meV_per_atom": 90, "magnetic_order": "none"}, "run_times": {"this_property": ["Our DFT code, r²SCAN single point with Bader charges (9 atoms, 832 k-points): 28 s on 4 vCPUs (AMD EPYC)."]}}